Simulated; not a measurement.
{"material": "amorphous As₄₅Te₂₉Se₂₆", "family": "selector and phase-change alloys", "design": {"base": "As", "second": "Te", "second_percent": 29, "third": "Se", "third_percent": 26, "fourth": null, "fourth_percent": 0}, "nominal_atomic_percent": {"As": 45.0, "Se": 26.0, "Te": 29.0}, "method": "A learned potential (a NEP) cooled 6 melts of about 99 atoms (starting temperature 1200 K) at 0.7 K/ps, under 0.3 GPa, and another, PET-MAD, annealed them. r²SCAN+rVV10 then relaxed each glass's atoms and volume at 0 K. The melts were cooled under a load, which was chosen to bring six trial glasses near their measured densities. So fast a quench leaves more disorder than a real glass has, and the composition may really crystallise or unmix. VASP then calculated the cells in r²SCAN+rVV10 at one k-point, without spin. A cell counts as relaxed if no force is over 0.15 eV/Å. A learned potential proposes how the ions follow a strain or a field, and directions in which it slides are pinned. That can leave one cell's modulus a fifth too high. The moduli are Voigt's averages, an upper bound. Neighbours are counted within 0.4 Å of the sum of their covalent radii but not across four-membered rings, and their means are over the atoms. The mean bond length averages each kind of bond's median. The formation energy is from the elements' crystals and molecules, whose runs had their own cutoff and k-meshes, with no correction. The electrons' responses are plain r²SCAN's. The spectrum is of independent electrons on a finer mesh, with the empty bands raised by HSE06's shift. Tauc's line is fitted where α is 100,000 to 400,000 per cm. The index is at 1550 nm, from that spectrum alone. The index leaves out the defects' absorption, below the Tauc gap or under 0.25 eV in r²SCAN. A nearly gapless cell's index can be a fifth from the others'.", "check_against_measurements": {"summary": "Against measurements on chalcogenide films and glasses, this method's mean error, and its root-mean-square error in a change, were: density 3% low and 4% (32 cases, and 1 with no value); Young's modulus 14% low and 20% (32 cases); index 7% high and 11% (18 cases); dielectric constant κ 4% high and 24% (8 cases, and 2 with no value); Tauc gap 22% low and 29% (27 cases). Over amorphous materials of all sorts, they were 1% high and 2% for 50 bond lengths, and 1% high and 13% for 53 coordination numbers. Between like materials the Tauc gap did no better than predicting no change. There were too few cases to judge dielectric constant κ. No formation energy or thermal conductivity was compared.", "properties": {"density": {"bar": "met", "least_change_taken_as_resolved": "10%"}, "Young's modulus": {"bar": "missed, with an error in a change of 20%, against a bar of 13% and 44% for predicting no change", "least_change_taken_as_resolved": "22%"}, "refractive index": {"bar": "missed, with an error in a change of 11%, against a bar of 3.5% and 22% for predicting no change", "least_change_taken_as_resolved": "13%"}, "mean bond length": {"bar": "missed, with an error in a change of 2.7% among films, against a bar of 2% and 22% for predicting no change", "least_change_taken_as_resolved": "4%"}, "mean coordination number": {"bar": "missed, with an error in a change of 13% (15% among films), against a bar of 10% and 69% for predicting no change", "least_change_taken_as_resolved": "17%"}}, "failed": {"Tauc gap, between like materials": "an error in a change of 29%, against a bar of 9% and 24% for predicting no change"}}, "remarks": ["Tauc's line is fitted to the cells' mean r²SCAN spectrum of independent electrons, raised by that much, where α is 100,000 to 400,000 cm⁻¹."], "density_g_per_cm3": {"mean": 4.972, "standard_error": 0.03, "cells": 6}, "youngs_modulus_gpa": {"mean": 18.167, "standard_error": 0.916, "cells": 6}, "refractive_index": {"mean": 3.642, "standard_error": 0.085, "cells": 4}, "static_dielectric_constant": {"mean": 16.972, "standard_error": 2.475, "cells": 2}, "tauc_gap_ev": {"mean": 1.0, "standard_error": 0.027, "cells": 4}, "mean_coordination": {"mean": 2.49, "standard_error": 0.012, "cells": 6}, "mean_bond_length_angstrom": {"mean": 2.547, "standard_error": 0.003, "cells": 6}, "formation_energy_ev_per_atom": {"mean": 0.055, "standard_error": 0.002, "cells": 6}, "reuss_lower_bound_on_youngs_modulus_gpa": 16.43, "neighbours": {"As": {"As": {"number": 1.052, "median_distance_angstrom": 2.504}, "Se": {"number": 1.082, "median_distance_angstrom": 2.422}, "Te": {"number": 0.888, "median_distance_angstrom": 2.655}}, "Se": {"As": {"number": 1.871, "median_distance_angstrom": 2.422}, "Te": {"number": 0.097, "median_distance_angstrom": 2.577}}, "Te": {"As": {"number": 1.376, "median_distance_angstrom": 2.655}, "Se": {"number": 0.087, "median_distance_angstrom": 2.577}, "Te": {"number": 0.671, "median_distance_angstrom": 2.824}}}, "spectrum": {"note": "Near and below the gap it includes the defect states that so fast a quench leaves.", "photon_energy_ev": [0.5, 1.0, 1.5, 2.0, 2.5, 3.0, 3.5, 4.0], "epsilon_2": [4.91, 1.14, 4.25, 9.815, 12.802, 13.502, 12.998, 12.152]}, "notes_on_the_results": {"remarks": ["Cell 3 gave no response to a field. Its gap in r²SCAN is under 0.25 eV, which is too narrow for a finite field.", "Cell 4 gave no response to a field. Its Born charges missed their sum rule by over 0.1 e an atom, as a stalled run's can, and it is left out.", "HSE06's highest filled and lowest empty levels at Γ, which may be a defect's, lie 1.02, 1.32, 0.34, 0.73 eV apart in the cells. It puts the six levels on each side of the gap 0.37 eV further apart, on average, than r²SCAN does.", "The cells' own indices are 3.716, 3.451, 3.555, 3.834, and those cells' mean density is 4.961 g/cm³."]}, "run_times": ["melt and quench on a learned NEP in LAMMPS, and an anneal on PET-MAD-S 1.6, 6 runs (97 to 101 atoms): 1,002 to 1,651 s each on 4 vCPUs (AMD EPYC).", "r²SCAN+rVV10 relaxation in VASP, 6 runs (97 to 101 atoms): 875 to 2,797 s each on 16 vCPUs (AMD EPYC, Intel Xeon).", "r²SCAN response to a field in VASP, 3 runs (97 to 99 atoms): 1,978 to 4,790 s each on 16 vCPUs (AMD EPYC).", "r²SCAN+rVV10 force constants in VASP, 2 runs (97 to 99 atoms): 503 to 581 s each on 16 vCPUs (AMD EPYC, Intel Xeon).", "r²SCAN+rVV10 elastic constants in VASP, 6 runs (97 to 101 atoms): 782 to 1,315 s each on 16 vCPUs (AMD EPYC, Intel Xeon).", "HSE06 levels in VASP, 4 runs (97 to 101 atoms): 205 to 282 s each on 16 vCPUs (AMD EPYC, Intel Xeon).", "r²SCAN optical spectrum in VASP, 4 runs (97 to 101 atoms): 340 to 1,452 s each on 16 vCPUs (AMD EPYC, Intel Xeon).", "r²SCAN response to a field in VASP, with no result: 67 s on 16 vCPUs (Intel Xeon)."]}